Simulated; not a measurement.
{"formula": "RbLi2PSe4", "space_group": "I-42m", "property": "band gap", "method": {"name": "HSE06, without phonons or spin–orbit coupling, but for the values that name the coupling", "program": "dft", "known_error": "In our tests on 150 semiconductors to which it gave 1 to 4 eV, HSE06 missed the measured gap by 0.3 eV on average, and was up to about 1 eV too narrow in ionic ones."}, "notes": ["In our tests on 16 gaps under 4 eV, HSE06 with the coupling was 0.2 eV narrower than measured on average, and it can be 1 eV narrower in an ionic crystal.", "Coordinates of k are in the reciprocal axes of the conventional cell."], "structure": {"cell": {"a": 6.906, "c": 8.525}, "sites": [["Rb", "2a", 0, 0, 0], ["Li", "4d", 0, 0.5, 0.25], ["P", "2b", 0, 0, 0.5], ["Se", "8i", 0.1859, 0.1859, 0.3518]], "relaxed_in": "r²SCAN+rVV10", "starting_structure": "a calculated one from the Alexandria database"}, "values": {"band_gap_eV": 2.43, "gap_type": "direct", "valence_top_at": "zone-boundary point k = (0, 0, 1)", "conduction_bottom_at": "zone-boundary point k = (0, 0, 1)", "least_direct_gap_eV": 2.43, "band_gap_with_spin_orbit_eV": 2.37}, "ground_state": {"method": "r²SCAN+rVV10", "program": "dft", "energy_above_hull_meV_per_atom": 4, "band_gap_eV": 1.81, "magnetic_order": "none"}, "notes_on_the_results": {"notes": ["The gap with spin–orbit coupling is HSE06's, less the 0.06 eV that the coupling takes from the gap in r²SCAN on this structure."]}, "run_times": {"this_property": ["HSE06 single point with band energies (8 atoms, 75 k-points, bands at 5 k-points): 42 s on 16 vCPUs (Intel Xeon).", "r²SCAN single point, 2 runs (8 atoms): 6 s (75 k-points) and 11 s (192 k-points) on 4 vCPUs (Intel Xeon).", "r²SCAN single point with band energies, 3 runs (8 atoms, 75 k-points): from 15 s (bands at 17 k-points) to 23 s (bands at 10 k-points) on 4 vCPUs (Intel Xeon), summing to 57 s.", "r²SCAN+SOC single point with band energies (8 atoms, 75 k-points, with a search for the band edges over many further k-points): 18 s on 16 vCPUs (Intel Xeon).", "Together these used 21 vCPU-minutes.", "Of these, the runs added for a study of the band edges with spin–orbit coupling (methods run: r²SCAN, r²SCAN+SOC) used 9.7 vCPU-minutes.", "A calculation may also rest on runs that weren't added for it."]}}